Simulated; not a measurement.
{"material": "amorphous La₂Si₂O₇", "defect": "Ta in place of La", "method": "These results are calculated by density functional theory, in the hybrid HSE06 unless a key names another functional. The film is modelled by 6 periodic cells, with no surface, which were chosen from 8 for a low energy, a wide gap and few dangling bonds. First the learned potential PET-MAD-S 1.6 quenched them from the melt at about 70 K/ps, with springs to keep hot anions from pairing. r²SCAN then aged each by keeping whichever of over 100 local disturbances lowered it, and r²SCAN+rVV10 relaxed it to zero stress. Plain r²SCAN then relaxed its atoms once more. Each site is a random La atom of a cell. The film only relaxes about the defect, and isn't melted or annealed with it, so an impurity that was there during growth may be bonded otherwise. Our plane-wave PAW DFT code relaxed each charge at fixed volume and spin, first in r²SCAN (500 eV) from distorted starts and from the neighbouring charges' structures, and then in HSE06 (450 eV) from the best of those, at Γ. Spin–orbit coupling and zero-point motion are left out. Charged cells have Kumagai and Oba's correction, and vertical levels that of Gake et al., both in our own code, with the film's dielectric constants from perturbation theory in r²SCAN, at Γ in one to three of its cells.", "known_error": "In our tests, mostly on vacancies, H and main-group guests in oxides and nitrides, a site's thermodynamic level in HSE06 moved by 0.05 eV in VASP at the same structures (root mean square), by 0.2 in a cell four times as large, and by 0.2 with 60% more starts, which moved a mean of six sites by 0.1. Most hardly moved, and a few by 1 eV or more. Those starts moved HSE06's vertical levels by 0.4 eV, and formation energies in both HSE06 and r²SCAN by 0.2, apart from two sites in Si₃N₄. Where we compared them, HSE06's gaps of such cells lay from about 1.5 eV under measured ones (SiO₂ and AlN) to about 1 over (Nb₂O₅), so whether a level near an edge is in a real film's gap isn't settled.", "check_against_measurements": "In HSE06, eleven vertical levels in amorphous oxides were 0.9 eV from measured absorption, photoemission and detrapping energies (root mean square), which misses our bar of 0.6, though an absorption also has the attraction that these leave out. The error in a change was 1.2 eV, against 2.1 for predicting none. HSE06's thermodynamic levels in two silicate glasses failed against redox potentials in melts: under 80% of pairs were in order, and changes were worse than predicting none. A melt compensates each charge and these cells don't, and the errors follow the defect's charge, by about 1 eV for each unit.", "definitions": "A level is the Fermi level at which two relaxed charges are equal in energy, whatever barrier lies between them. A vertical level keeps the atoms of its first charge, and has no attraction between electron and hole. Each method's edges are its own highest filled and lowest empty levels of the same cell with nothing added. They can be tail states, and they and the film's own traps can lie on the miscoordinated atoms that a fast quench leaves. U is the level at which a charge gains an electron less that at which it loses one. It is given only at sites where every carrier is on or beside the defect, and the spin on the Ta changes in both steps with no bond between anions made or broken, so its mean needn't be the difference of the mean levels. A carrier counts as spread if under about half of it lies in a sphere of 15 atoms' volume. So small a cell can't hold a shallow, hydrogen-like state. A state with no unpaired electron is spin-restricted. Each method has its own state of each charge, which is the lowest that it found, except that one with a spread carrier has to be 0.7 eV lower to count, and one with a carrier trapped elsewhere 0.5 eV. Charges that weren't tried can be lower, as the film itself can trap further carriers. A bond is any contact within 0.45 Å of the covalent radii's sum that no third atom bridges at over 80°. Formation energies have the Fermi level at the method's own valence edge, and exchange atoms with bcc Ta and double hcp La. They leave out what the glass itself gained, where undoing the defect shows a gain. If the Ta held all the change, its formal valence would be the charge plus 3. An atom's spin or share is that in its Voronoi cell.", "charges_tried": ["+2", "+1", "0", "−1"], "site": "2 of 6", "place_angstrom": [5.8, 3.87, 4.61], "bonds_of_the_La_that_was_there_in_r2scan": "O at 2.36, O at 2.43, O at 2.52, O at 2.53, O at 2.59, O at 2.61 Å", "the_host_cells_atoms_by_number_of_bonds_in_r2scan": {"La": {"6": 3, "7": 6, "8": 11}, "O": {"2": 3, "3": 46, "4": 21}, "Si": {"4": 20}}, "structure_before_relaxing_made_from_the_r2scan_host": {"lattice_angstrom": [[11.827, -0.189, -0.436], [-0.199, 11.083, 0.387], [-0.418, 0.364, 11.994]], "positions_angstrom": {"La1": [1.03, 6.84, 3.81], "La2": [10.43, 5.67, 6.01], "La3": [8.43, 5.66, 9.57], "La4": [3.99, 1.27, 1.88], "La5": [2.91, 9.39, 6.31], "La6": [5.82, 4.3, 0.14], "La7": [7.05, 10.59, 5.03], "La8": [8.84, 6.11, 2.24], "La9": [1.8, 6.75, 9.69], "La10": [2.69, 10.22, 9.88], "La11": [7.77, 9.98, 1.3], "La12": [11.55, 1.12, 1.29], "La13": [2.99, 3.25, 8.86], "La14": [9.23, 2.0, 6.92], "La15": [5.1, 6.84, 8.0], "La16": [2.03, 3.06, 4.61], "La17": [10.99, 10.38, 5.57], "La18": [10.89, 8.59, 11.68], "La19": [8.29, 9.49, 8.28], "O20": [2.77, 7.09, 5.68], "O21": [8.95, 10.99, 6.29], "O22": [1.11, 5.15, 5.8], "O23": [4.07, 0.0, 7.26], "O24": [2.17, 2.31, 6.85], "O25": [2.13, 4.99, 2.81], "O26": [11.23, 2.18, 9.66], "O27": [1.05, 8.43, 1.99], "O28": [6.11, 4.75, 8.75], "O29": [0.45, 8.97, 9.79], "O30": [10.27, 4.05, 8.0], "O31": [6.45, 2.63, 1.75], "O32": [5.21, 0.39, 9.42], "O33": [1.73, 1.18, 9.04], "O34": [5.89, 10.26, 2.7], "O35": [4.79, 6.58, 1.01], "O36": [1.58, 9.41, 4.34], "O37": [9.56, 0.3, 8.83], "O38": [3.09, 4.09, 12.76], "O39": [-0.1, 6.92, 8.24], "O40": [9.83, 8.36, 1.66], "O41": [7.16, 8.4, 6.33], "O42": [2.78, 8.4, 11.36], "O43": [4.95, 7.71, 3.37], "O44": [5.21, 2.36, 7.78], "O45": [7.23, 3.42, 6.64], "O46": [10.95, 10.37, 3.06], "O47": [11.35, 2.41, 3.29], "O48": [6.78, 0.2, 7.2], "O49": [1.0, 4.36, 9.55], "O50": [6.89, 7.72, 9.32], "O51": [4.47, 0.16, -0.29], "O52": [9.88, 7.75, 9.54], "O53": [4.22, 6.35, 10.51], "O54": [8.41, 6.4, 4.69], "O55": [9.17, 1.73, 11.07], "O56": [7.08, 7.73, 1.85], "O57": [10.85, 7.92, 4.13], "O58": [8.65, 9.45, 3.68], "O59": [6.31, 5.38, 2.65], "O60": [6.08, 6.04, 5.99], "O61": [8.91, 3.49, 2.67], "O62": [4.16, 2.32, 3.9], "O63": [11.52, 1.29, 6.61], "O64": [6.67, 1.3, 11.32], "O65": [3.29, 8.36, 8.47], "O66": [7.57, 3.89, 11.29], "O67": [4.69, 9.82, 4.89], "O68": [1.9, 2.44, 2.27], "O69": [10.53, 5.81, 0.51], "O70": [3.0, 5.49, 7.84], "O71": [7.98, 9.22, 11.2], "O72": [10.54, 4.64, 10.42], "O73": [7.57, 2.56, 9.08], "O74": [4.69, 2.82, 10.55], "O75": [8.45, 6.34, 7.27], "O76": [5.42, 8.64, 11.3], "O77": [10.81, 5.09, 3.42], "O78": [3.41, 9.66, 2.52], "O79": [0.43, 6.75, 11.61], "O80": [10.78, 11.03, 11.55], "O81": [7.37, 1.86, 4.06], "O82": [1.22, 10.73, 7.26], "O83": [10.42, 8.93, 7.3], "O84": [7.2, 6.57, 11.58], "O85": [9.87, 3.5, 5.2], "O86": [1.48, 11.13, 2.13], "O87": [0.69, 4.02, 0.8], "O88": [3.65, 4.54, 5.53], "O89": [8.69, 1.0, 1.83], "Si90": [10.1, 8.98, 3.14], "Si91": [1.76, 9.68, 2.75], "Si92": [4.15, 7.63, 11.54], "Si93": [7.51, 6.82, 5.98], "Si94": [6.5, 3.36, 8.05], "Si95": [2.63, 5.58, 6.24], "Si96": [6.91, 8.04, 10.94], "Si97": [-0.56, 5.61, 12.13], "Si98": [1.21, 1.16, 7.49], "Si99": [10.27, 0.93, 10.11], "Si100": [11.28, 3.74, 9.22], "Si101": [10.29, 3.56, 3.65], "Si102": [7.83, 2.18, 2.52], "Si103": [4.75, 9.32, 3.36], "Si104": [7.74, 2.42, 10.74], "Si105": [2.14, 3.92, 1.61], "Si106": [5.8, 6.87, 2.28], "Si107": [11.1, 8.06, 8.48], "Si108": [5.38, 0.68, 7.8], "Si109": [5.1, 1.28, 10.8], "Ta110": [5.8, 3.87, 4.61]}}, "gap_in_hse06_ev": 5.89, "gap_in_r2scan_ev": 4.62, "levels": [{"charges": "+2/+1", "above_valence_edge_in_hse06_ev": 4.0, "below_conduction_edge_in_hse06_ev": 1.89, "above_valence_edge_in_r2scan_ev": 3.43}, {"charges": "+1/0", "above_valence_edge_in_hse06_ev": 3.94, "below_conduction_edge_in_hse06_ev": 1.95, "above_valence_edge_in_r2scan_ev": 2.95}, {"charges": "0/−1", "above_valence_edge_in_hse06_ev": 4.83, "below_conduction_edge_in_hse06_ev": 1.07, "above_valence_edge_in_r2scan_ev": 3.99}, {"charges": "+2/0", "above_valence_edge_in_hse06_ev": 3.97, "below_conduction_edge_in_hse06_ev": 1.92, "above_valence_edge_in_r2scan_ev": 3.19}], "vertical_levels": [{"from_charge": "+2", "to_charge": "+1", "above_valence_edge_in_hse06_ev": 5.72, "below_conduction_edge_in_hse06_ev": 0.18}, {"from_charge": "+1", "to_charge": "+2", "above_valence_edge_in_hse06_ev": 1.9, "below_conduction_edge_in_hse06_ev": 4.0}, {"from_charge": "+1", "to_charge": "0", "above_valence_edge_in_hse06_ev": 5.95, "below_conduction_edge_in_hse06_ev": -0.05, "notes_on_hse06": ["Here it lies within the conduction band."]}, {"from_charge": "0", "to_charge": "+1", "above_valence_edge_in_hse06_ev": 0.95, "below_conduction_edge_in_hse06_ev": 4.94}, {"from_charge": "0", "to_charge": "−1", "above_valence_edge_in_hse06_ev": 6.02, "below_conduction_edge_in_hse06_ev": -0.13, "notes_on_hse06": ["Here it lies within the conduction band."]}, {"from_charge": "−1", "to_charge": "0", "above_valence_edge_in_hse06_ev": 3.5, "below_conduction_edge_in_hse06_ev": 2.4}], "u_by_charge_in_hse06_ev": {"+1": -0.06, "0": 0.88}, "states_in_hse06": [{"charge": "+2", "unpaired_electrons": 0, "lowest_of_the_charges_tried_at_fermi_levels": "below 3.97 eV", "formation_energy_in_r2scan_ev": -0.97, "correction_included_in_hse06_ev": 0.32, "bonds_of_the_added_Ta": "O at 1.90, O at 1.92, O at 1.96, O at 2.04, O at 2.08, O at 2.21 Å", "unpaired_electrons_tried_in_either_method": [0], "starts": {"HSE06": 1, "r²SCAN": 12}, "largest_force_ev_per_angstrom": 0.026, "relaxed_positions_of_atoms_that_moved_over_0.15_angstrom": {"La1": [0.84, 6.79, 3.58], "La2": [10.52, 5.54, 6.05], "La3": [8.57, 5.77, 9.79], "La4": [4.25, 1.51, 1.75], "La5": [2.75, 9.37, 6.43], "La6": [5.74, 4.26, -0.23], "La7": [7.05, 10.24, 5.18], "La8": [8.68, 5.84, 2.17], "La10": [2.45, 10.2, 9.86], "La11": [7.34, 9.96, 1.62], "La12": [11.88, 0.99, 1.26], "La18": [10.69, 8.76, 11.94], "La19": [8.33, 9.54, 8.42], "O20": [2.39, 7.19, 5.55], "O23": [3.98, -0.12, 7.4], "O26": [11.45, 2.21, 9.62], "O27": [1.06, 8.73, 2.3], "O28": [5.59, 4.56, 8.82], "O30": [10.56, 3.93, 7.83], "O31": [6.47, 2.83, 1.53], "O32": [5.03, 0.05, 9.68], "O34": [5.55, 10.05, 3.2], "O35": [4.8, 6.38, 1.01], "O36": [0.78, 10.98, 3.92], "O37": [9.59, 0.45, 8.82], "O40": [10.15, 7.56, 2.05], "O41": [7.36, 8.2, 6.54], "O43": [4.35, 7.61, 3.22], "O44": [5.24, 2.06, 8.18], "O45": [6.46, 3.43, 6.46], "O46": [10.35, 10.08, 1.97], "O48": [6.68, -0.1, 7.43], "O49": [1.2, 4.4, 9.52], "O50": [6.95, 7.79, 9.55], "O51": [5.49, -0.01, 0.34], "O52": [9.86, 7.89, 9.65], "O54": [8.59, 6.33, 4.84], "O55": [9.34, 2.01, 10.92], "O56": [6.86, 7.52, 2.25], "O57": [11.15, 8.45, 4.23], "O58": [8.67, 9.3, 3.69], "O59": [5.74, 5.33, 3.22], "O61": [9.02, 3.25, 2.48], "O62": [4.43, 2.8, 4.06], "O64": [6.92, 1.32, 10.85], "O66": [7.53, 3.95, 11.05], "O67": [4.87, 9.06, 5.46], "O68": [2.09, 2.46, 2.28], "O69": [10.23, 5.49, 0.27], "O70": [2.96, 5.63, 7.76], "O71": [8.05, 9.07, 11.69], "O72": [10.74, 4.73, 10.23], "O73": [7.7, 2.85, 8.78], "O74": [4.44, 2.44, 10.87], "O75": [8.38, 5.96, 7.41], "O76": [5.47, 8.65, 11.59], "O78": [3.0, 9.73, 3.87], "O79": [0.34, 6.84, 11.9], "O80": [10.9, 11.11, 11.44], "O81": [7.04, 3.17, 4.06], "O84": [7.11, 6.5, 11.76], "O85": [9.85, 3.39, 5.08], "O86": [2.15, 11.1, 1.72], "O88": [3.71, 4.78, 5.47], "O89": [7.73, 0.86, 2.8], "Si90": [10.1, 8.87, 3.04], "Si91": [1.71, 10.09, 2.9], "Si93": [7.61, 6.63, 6.09], "Si94": [6.28, 3.33, 8.04], "Si95": [2.54, 5.71, 6.18], "Si96": [6.94, 8.02, 11.19], "Si99": [10.4, 1.06, 10.05], "Si100": [11.49, 3.75, 9.12], "Si101": [10.32, 3.45, 3.54], "Si102": [7.55, 2.45, 2.68], "Si103": [4.49, 9.07, 3.89], "Si104": [7.89, 2.54, 10.45], "Si106": [5.48, 6.74, 2.47], "Si108": [5.31, 0.41, 8.06], "Si109": [5.31, 1.08, 10.94], "Ta110": [5.56, 4.15, 4.78]}}, {"charge": "+1", "unpaired_electrons": 1, "carriers": "on or beside the defect", "formation_energy_in_r2scan_ev": 2.46, "correction_included_in_hse06_ev": 0.03, "bonds_of_the_added_Ta": "O at 1.95, O at 1.98, O at 2.06, O at 2.08, O at 2.09 Å", "atoms_with_most_spin": [{"atom": "Ta110", "spin": 0.77}], "other_minima": [{"uncorrected_energy_over_this_in_hse06_ev": 0.25, "unpaired_electrons": 1}], "unpaired_electrons_tried_in_either_method": [1], "starts": {"HSE06": 2, "r²SCAN": 17}, "largest_force_ev_per_angstrom": 0.016, "relaxed_positions_of_atoms_that_moved_over_0.15_angstrom": {"La1": [0.83, 6.74, 3.39], "La4": [4.23, 1.31, 2.03], "La7": [7.06, 10.7, 4.9], "La10": [2.54, 10.2, 9.81], "La12": [11.91, 0.99, 1.42], "La16": [2.12, 3.27, 4.6], "La17": [10.81, 10.42, 5.6], "O20": [3.65, 7.12, 6.07], "O21": [8.77, 11.08, 6.35], "O22": [1.49, 5.53, 5.55], "O24": [2.03, 2.41, 6.76], "O25": [2.28, 5.01, 2.75], "O26": [11.16, 2.23, 9.84], "O27": [1.02, 8.61, 1.78], "O30": [10.21, 4.07, 8.16], "O32": [4.98, 0.35, 9.55], "O33": [1.65, 1.17, 8.91], "O36": [1.84, 8.8, 4.19], "O38": [3.26, 4.03, 12.77], "O41": [6.87, 8.03, 6.38], "O43": [5.2, 7.68, 3.41], "O44": [5.09, 2.25, 7.91], "O45": [7.02, 3.18, 6.62], "O48": [6.63, 0.04, 7.37], "O51": [4.36, 0.41, -0.11], "O55": [9.05, 1.62, 11.16], "O56": [7.16, 7.84, 1.74], "O58": [8.74, 9.44, 3.83], "O59": [6.53, 5.43, 2.35], "O60": [6.25, 5.51, 5.6], "O62": [4.41, 2.61, 4.11], "O67": [4.63, 9.96, 4.73], "O68": [2.09, 2.47, 2.33], "O69": [10.9, 5.86, 0.83], "O72": [10.51, 4.7, 10.59], "O75": [8.41, 6.07, 7.11], "O78": [3.55, 9.37, 2.29], "O81": [7.02, 2.3, 4.24], "O82": [1.16, 10.8, 7.01], "O84": [7.38, 6.59, 11.57], "O86": [1.79, 11.1, 2.69], "O87": [0.91, 4.03, 0.73], "O88": [3.88, 4.5, 5.65], "O89": [8.3, 0.85, 2.5], "Si91": [1.97, 9.5, 2.73], "Si93": [7.47, 6.6, 5.85], "Si94": [6.38, 3.26, 8.11], "Si95": [2.95, 5.7, 6.25], "Si97": [-0.42, 5.64, 12.19], "Si100": [11.23, 3.78, 9.38], "Si102": [7.64, 2.31, 2.71], "Si105": [2.32, 3.91, 1.58], "Si106": [5.92, 6.91, 2.18], "Si108": [5.25, 0.59, 7.93], "Ta110": [5.72, 3.67, 5.09]}}, {"charge": "0", "unpaired_electrons": 0, "carriers": "on or beside the defect", "lowest_of_the_charges_tried_at_fermi_levels": "above 3.97 eV and below 4.83 eV", "formation_energy_in_r2scan_ev": 5.42, "bonds_of_the_added_Ta": "O at 1.87, O at 1.94, O at 2.00, O at 2.08, O at 2.25, Si at 2.62 Å", "other_minima": [{"uncorrected_energy_over_this_in_hse06_ev": 0.78, "unpaired_electrons": 2}], "unpaired_electrons_tried_in_either_method": [0, 2], "starts": {"HSE06": 2, "r²SCAN": 26}, "largest_force_ev_per_angstrom": 0.033, "relaxed_positions_of_atoms_that_moved_over_0.15_angstrom": {"La1": [0.76, 6.78, 3.62], "La3": [8.17, 4.94, 9.16], "La5": [2.84, 9.54, 6.26], "La11": [7.7, 9.81, 1.4], "La13": [3.18, 3.41, 8.77], "La14": [9.22, 1.92, 7.18], "La15": [5.11, 6.99, 7.95], "La16": [1.85, 3.2, 4.63], "La17": [11.07, 10.51, 5.55], "La19": [8.38, 9.36, 8.26], "O20": [2.39, 7.32, 5.5], "O23": [4.2, -0.11, 7.27], "O27": [0.98, 8.63, 2.26], "O28": [5.57, 4.72, 8.3], "O29": [0.6, 8.97, 9.7], "O31": [6.25, 2.63, 1.75], "O33": [1.9, 1.36, 9.04], "O34": [5.82, 10.13, 2.67], "O36": [1.41, 10.28, 4.45], "O37": [9.55, 0.17, 9.0], "O40": [9.83, 8.19, 1.76], "O43": [4.65, 7.71, 3.3], "O44": [5.28, 2.28, 7.62], "O45": [7.61, 3.64, 7.14], "O46": [10.74, 10.47, 2.87], "O50": [6.96, 7.57, 9.35], "O52": [9.97, 7.95, 9.5], "O55": [9.26, 1.49, 11.47], "O56": [6.96, 7.58, 2.0], "O57": [10.96, 8.15, 4.22], "O59": [5.92, 5.35, 2.97], "O60": [6.07, 5.99, 5.72], "O62": [4.16, 2.84, 3.99], "O66": [7.59, 3.76, 11.53], "O69": [10.7, 5.78, 0.71], "O70": [2.88, 5.67, 7.68], "O71": [8.09, 8.96, 11.38], "O73": [8.13, 2.53, 9.39], "O76": [5.54, 8.54, 11.33], "O77": [10.68, 5.04, 3.47], "O78": [3.31, 9.88, 2.77], "O80": [10.93, 10.95, 11.55], "O81": [6.8, 3.05, 4.27], "O82": [1.28, 10.84, 7.39], "O83": [10.53, 9.01, 7.24], "O84": [7.15, 6.39, 11.69], "O86": [1.51, 11.24, 1.91], "O88": [3.55, 4.94, 5.31], "O89": [7.93, 0.96, 2.94], "Si91": [1.65, 9.97, 2.87], "Si94": [6.01, 3.69, 7.05], "Si95": [2.45, 5.84, 6.13], "Si96": [7.01, 7.83, 10.97], "Si98": [1.29, 1.3, 7.53], "Si102": [7.42, 2.47, 2.86], "Si104": [7.91, 2.31, 10.95], "Si106": [5.6, 6.82, 2.35], "Ta110": [5.28, 4.22, 4.59]}}, {"charge": "−1", "unpaired_electrons": 1, "carriers": "on or beside the defect", "lowest_of_the_charges_tried_at_fermi_levels": "above 4.83 eV", "formation_energy_in_r2scan_ev": 9.41, "correction_included_in_hse06_ev": 0.15, "bonds_of_the_added_Ta": "O at 1.90, O at 2.10, O at 2.14, O at 2.21, O at 2.36, Si at 2.55 Å", "atoms_with_most_spin": [{"atom": "Ta110", "spin": 0.73}], "other_minima": [{"uncorrected_energy_over_this_in_hse06_ev": 0.22, "unpaired_electrons": 1}], "unpaired_electrons_tried_in_either_method": [1, 3], "starts": {"HSE06": 2, "r²SCAN": 33}, "largest_force_ev_per_angstrom": 0.029, "relaxed_positions_of_atoms_that_moved_over_0.15_angstrom": {"La1": [0.75, 6.77, 3.62], "La3": [8.16, 4.97, 9.15], "La5": [2.85, 9.56, 6.25], "La8": [8.74, 5.99, 2.17], "La11": [7.7, 9.86, 1.45], "La13": [3.21, 3.44, 8.74], "La14": [9.21, 1.95, 7.18], "La15": [5.12, 6.99, 7.9], "La16": [1.89, 3.24, 4.62], "La17": [11.08, 10.54, 5.55], "O20": [2.36, 7.36, 5.5], "O22": [0.98, 5.24, 5.72], "O23": [4.22, -0.08, 7.28], "O25": [2.0, 5.06, 2.67], "O27": [0.99, 8.64, 2.3], "O28": [5.6, 4.75, 8.33], "O29": [0.6, 8.98, 9.71], "O31": [6.24, 2.59, 1.69], "O33": [1.92, 1.38, 9.05], "O36": [1.38, 10.33, 4.48], "O37": [9.55, 0.18, 8.99], "O40": [9.84, 8.15, 1.8], "O43": [4.69, 7.67, 3.31], "O44": [5.31, 2.3, 7.69], "O45": [7.62, 3.69, 7.16], "O46": [10.73, 10.44, 2.86], "O48": [6.9, 0.16, 7.28], "O51": [4.56, 0.28, -0.19], "O52": [9.97, 7.98, 9.51], "O55": [9.28, 1.51, 11.47], "O56": [6.97, 7.6, 1.99], "O57": [10.97, 8.16, 4.26], "O59": [6.04, 5.32, 2.9], "O60": [6.11, 6.01, 5.75], "O62": [4.15, 2.73, 4.05], "O63": [11.58, 1.39, 6.72], "O66": [7.6, 3.77, 11.54], "O67": [4.82, 9.69, 5.03], "O69": [10.68, 5.77, 0.68], "O70": [2.92, 5.68, 7.64], "O71": [8.09, 8.97, 11.4], "O73": [8.15, 2.56, 9.39], "O76": [5.53, 8.54, 11.32], "O77": [10.66, 5.03, 3.45], "O78": [3.31, 9.85, 2.88], "O80": [10.93, 10.95, 11.54], "O81": [6.84, 2.67, 4.23], "O82": [1.29, 10.86, 7.41], "O83": [10.53, 9.06, 7.25], "O84": [7.14, 6.4, 11.67], "O86": [1.54, 11.23, 1.92], "O87": [0.73, 3.95, 0.67], "O88": [3.47, 4.97, 5.18], "O89": [8.04, 0.87, 2.64], "Si91": [1.65, 9.98, 2.91], "Si94": [6.01, 3.72, 7.04], "Si95": [2.46, 5.86, 6.08], "Si96": [7.0, 7.85, 10.97], "Si98": [1.29, 1.32, 7.55], "Si101": [10.16, 3.47, 3.67], "Si102": [7.46, 2.36, 2.77], "Si104": [7.92, 2.33, 10.95], "Si106": [5.64, 6.79, 2.36], "Ta110": [5.34, 4.1, 4.61]}}]}